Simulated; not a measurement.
{"formula": "Cu(O2)F", "space_group": "C222_1", "property": "electric field gradients and quadrupole couplings", "method": {"name": "r²SCAN+rVV10", "program": "dft", "known_error": "In our tests on 74 crystals, 83 quadrupole couplings of various elements lay typically 10% from the measured ones, and within 25% four times in five, though small ones can be far off."}, "notes": ["The gradients are for atoms at rest. Vzz is the tensor's principal value of largest size. A coupling is the size of eQVzz/h, for the isotope's tabulated quadrupole moment Q (Stone, IAEA, INDC(NDS)-0833, 2021).", "The remaining notes are on the crystal's structure and ground state.", "r²SCAN+rVV10 puts Cu's and Ag's filled d levels too high, so such a compound's gap is typically 0.8 to 1.5 eV too narrow, and can close."], "caution": "Some of these results are doubtful; see the notes after them.", "structure": {"cell": {"a": 5.737, "b": 6.263, "c": 4.546}, "sites": [["Cu", "4b", 0, 0.2145, 0.25], ["O", "8c", 0.1361, 0.3974, 0.9781], ["F", "4a", 0.1224, 0, 0]], "relaxed_in": "r²SCAN+rVV10", "starting_structure": "a calculated one from the Open Quantum Materials Database"}, "values": {"sites": {"Cu": {"Vzz_1e21_V_per_m2": -9.02, "asymmetry": 0.19, "Vzz_axis": "at 84° to its shortest bond (to O)", "isotope": "63Cu", "quadrupole_coupling_size_MHz": 48.0, "highest_NQR_line_MHz": 24.1}, "O": {"Vzz_1e21_V_per_m2": 20.6, "asymmetry": 0.6, "isotope": "17O", "quadrupole_coupling_size_MHz": 12.8, "highest_NQR_line_MHz": 3.61}, "F": {"Vzz_1e21_V_per_m2": 13.7, "asymmetry": 0.45}}}, "ground_state": {"method": "r²SCAN+rVV10", "program": "dft", "energy_above_hull_meV_per_atom": 129, "magnetic_order": "none"}, "notes_on_the_results": {"notes": ["By Löwdin's projections, Cu's d orbitals hold 9.26 electrons, and dxy + dx²−y² − (dxz + dyz)/2 − dz² is −0.47, with z along the axis of Vzz. These counts move charge from anions to cations, so they compare only between sites with like neighbours, and to about 0.03 electron. A positive imbalance makes Vzz more positive, but uneven p orbitals, which aren't counted, often outweigh it.", "At O and F, a coarser mesh of k-points may change the gradient by up to a quarter, or by 0.04 × 10²¹ V/m² where it is small.", "The remaining notes are on the crystal's structure and ground state.", "The crystal's relaxation began in space group P2_1 with 8 atoms in the primitive cell, and ended within 0.03 Å of the higher symmetry of space group C222_1.", "The crystal's strongest bonds, judged by their lengths, formed layers before its relaxation, and now form a three-dimensional network.", "Another structure of this formula, one from the Materials Project in space group Pmn2_1, lies 8 meV per atom below the crystal."]}, "run_times": {"this_property": ["r²SCAN+rVV10 single point with electric field gradients, 2 runs (8 atoms): 14 s (2,178 k-points) and 24 s (4,704 k-points) on 16 vCPUs (AMD EPYC).", "r²SCAN+rVV10 single point (8 atoms, 1,152 k-points): 43 s on 4 vCPUs (AMD EPYC).", "Together these used 13 vCPU-minutes."]}}